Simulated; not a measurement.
{"formula": "Zr2Rh2Sn", "space_group": "P4/mbm", "property": "optical response and colour of a metal", "method": {"name": "r²SCAN", "program": "dft", "known_error": "In our tests on 21 metals, its reflectance near 633 nm missed the measured one by 4 percentage points in the median, but by 19 to 28 in copper, TiN and AuAl₂, and in an earlier test by 38 in VN."}, "notes": ["The spectrum is that of independent particles, without local fields or spin–orbit coupling. The free electrons' damping isn't calculated, but taken as 0.1 eV. The transitions between bands are smeared by 0.1 eV, and their lifetimes, which would smooth peaks and dips, are left out.", "A reflectance is a flat surface's at normal incidence, and the colour is that of its mirror reflection in daylight. They and ε are means over polarisations. The film is free-standing and has that mean ε, and the sunlight is AM1.5G. The sphere is far smaller than the wavelength, and a value for a range is a mean over photon energy. The dip is the lowest clear local minimum from 390 to 750 nm, and its place is only rough.", "The lowest plasmon is taken as the first energy at which ε₁ rises through zero with an ε₂ under 2, or under 5 if that zero is sharp. The strongest peak of energy loss can lie far higher. Over 8 eV ε₁ often grazes zero, so the plasmon can be many eV wide, and another zero could have counted. Its energy hasn't been tested against measurement."], "values": {"unscreened_plasma_energy_of_free_electrons_eV": 3.38, "least_unscreened_plasma_energy_over_polarisations_eV": 2.74, "polarisation_of_plasmon_and_onset": "along c", "lowest_plasmon_eV": 15.37, "interband_onset_eV": null, "reflectance_percent": {"450 nm": 50, "550 nm": 54, "633 nm": 53, "650 nm": 53}, "permittivity_at_633_nm": {"ε1": 6.6, "ε2": 22}, "dip_in_reflectance": {"wavelength_nm": 480, "reflectance_percent": 48}, "interband_ε2": {"0.5 eV": 73, "0.75 eV": 57, "1 eV": 56, "1.25 eV": 37, "1.5 eV": 19, "2 eV": 23, "3 eV": 19, "5 eV": 12}, "colour_CIELAB": {"L*": 78, "a*": 0, "b*": 3, "C*": 3}, "sunlight_absorbed_by_an_opaque_piece_percent": 41, "daylight_through_a_10_nm_film_percent": 21, "width_of_hyperbolic_range_eV": 0.0, "absorption_of_a_small_sphere_in_water_um2_per_um3": {"400 to 700 nm": 12, "700 to 1350 nm": 4.8}, "mean_interband_ε2_from_800_to_2500_nm": 48}, "structure": {"cell": {"a": 7.537, "c": 3.284}, "sites": [["Zr", "4g", 0.1681, 0.6681, 0], ["Rh", "4h", 0.3694, 0.8694, 0.5], ["Sn", "2b", 0, 0, 0.5]], "relaxed_in": "r²SCAN", "starting_structure": "a calculated one from the Alexandria database"}, "ground_state": {"method": "r²SCAN", "program": "dft", "energy_above_hull_meV_per_atom": 30, "magnetic_order": "none"}, "notes_on_the_results": {"notes": ["The free electrons' plasma energy is 3.38 eV (2.7 across c and 4.4 along c). The plasmon is given for light polarised along c, where the crystal conducts best. That polarisation's ε₁ first rises through zero at 0.92 eV, but with an ε₂ of 62 that is too damped to count as a plasmon. The lowest zero that is sharp, or has little loss, is the plasmon at 15.37 eV.", "Up to 8 eV, the mean ε₂ of the transitions between bands has a local peak of 23 at 2.1 eV. For light polarised along c, the ε₂ of the transitions between bands is already over 1 at 0.3 eV, the lowest energy that is looked at, so no onset is given. A clear window, in which it stays under 1 just above the plasmon, is looked for only where the plasmon lies under 5 eV.", "At 633 nm, by axis, ε is 11 + 26i across c and −1.7 + 16i along c.", "The absorption of a small sphere of it in water has no strong, clear peak between 0.5 and 5 eV, but rises to 42 μm² per μm³ by 5 eV. The sphere's plasmon needs ε₁ near −3.5 and a small ε₂.", "From 1.44 eV to 2.07 eV, ε₁ is negative for one polarisation and positive for another, and that is the widest of several such stretches. But to count as hyperbolic it has to be larger in size than ε₂ in both, and no such range is 0.05 eV wide. Within that stretch it comes nearest at 1.72 eV, where ε is 11 + 19i across c and −9.0 + 16i along c."]}, "run_times": {"this_property": ["r²SCAN single point with independent-particle optics (10 atoms, 288 k-points, 144-point k-mesh for the optics, 169 bands, k·p interpolation between the k-points): 79 s on 4 vCPUs (Intel Xeon)."]}}